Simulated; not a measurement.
{"formula": "EuS", "space_group": "Fm-3m", "property": "relaxed structure and ground state", "method": {"name": "r²SCAN+rVV10", "program": "dft", "in_general": "The crystal is relaxed with density functional theory in a plane-wave PAW code, using r²SCAN+rVV10, with spin. That is r²SCAN, a meta-GGA functional, with the nonlocal rVV10 term for dispersion forces. DFT starts from a learned potential's guess (PET-MAD or PET-OMat) where that lies near the starting structure, and from the starting structure too where the guess goes far. A few collinear magnetic orders are tried wherever a moment survives, and the relaxation keeps the starting symmetry unless such an order lowers it. All this is at 0 K, for perfectly ordered crystals, without zero-point energy, spin–orbit coupling or a Hubbard U.", "caveats": ["r²SCAN can make the volume of a compound of divalent Eu 5% too small. It also binds trivalent Eu too weakly, by about 0.6 eV for each Eu atom beyond its usual error, in our test against measurement.", "The ground state's runs didn't search the filling of the open d or f shell, so a state of lower energy, perhaps with a gap, may have been missed."]}, "notes": ["r²SCAN can make the volume of a compound of divalent Eu 5% too small. It also binds trivalent Eu too weakly, by about 0.6 eV for each Eu atom beyond its usual error, in our test against measurement."], "values": {"volume_Å3_per_atom": 24.83, "density_g_per_cm3": 6.15, "formation_energy_eV_per_atom": -2.493, "cohesive_energy_eV_per_atom": 5.23, "band_gap_eV": 0.0, "magnetic_order": "ferromagnetic", "net_spin_moment_μB_per_formula_unit": 6.99, "largest_atomic_spin_moment_μB": 6.77}, "structure": {"cell": {"a": 5.835}, "sites": [["Eu", "4a", 0, 0, 0], ["S", "4b", 0.5, 0.5, 0.5]], "relaxed_in": "r²SCAN+rVV10", "starting_structure": "a measured one from the Crystallography Open Database", "before_relaxation": {"space_group": "Fm-3m", "cell": {"a": 5.969}, "sites": [["Eu", "4a", 0, 0, 0], ["S", "4b", 0.5, 0.5, 0.5]]}}, "measured": ["Measured at an unlisted temperature: a = 5.969 Å (Nowacki, Zeitschrift für Kristallographie, 1938; COD 8104348). Cells that old were often given in kX units, and so may be 0.2% too short. The relaxed volume is 6.6% smaller."], "notes_on_the_results": {"notes": ["Relaxed EuS: space group Fm-3m, 2 atoms in the primitive cell, 24.83 Å³ per atom, 6.15 g/cm³", "Neighbours: Eu has 6 S at 2.92 Å [EuS₆ octahedron]. S has 6 Eu at 2.92 Å.", "Formation energy: −2.493 eV per atom, from distorted bcc Eu (space group Cmme, antiferromagnetic in r²SCAN+rVV10) and orthorhombic S₈ (space group Fddd).", "Magnetism: ferromagnetic, with a net moment of 6.99 μB per formula unit (μ₀M = 1.640 T). The pairs that S bridges at over 140° are Eu–S–Eu at 5.83 Å (180°). The moments within atomic spheres, whose radii are about 0.4 of each atom's shortest bond and so grow with it, are Eu 6.77, S −0.07 μB.", "This is the lowest state found from five collinear starts. On the structure relaxed from parallel spins, rougher runs with fewer k-points give the states these energies in meV per Eu, by the share of Eu–Eu pairs that are opposed: parallel, 0; 1/4 at 4.13 Å and half at 5.83 Å, +14.1; 2/3 at 4.13 Å and none at 5.83 Å, +28; half at 4.13 Å and all at 5.83 Å, +30. With each relaxed and with the full k-points, the best other state of short period lies 27 meV per Eu higher. An order that turns over less often, as with two layers up and two down, or unevenly, as with one spin in four, lies closer to parallel spins, at +13.8 meV per Eu with the full k-points, but isn't counted as the best other state. The list leaves out further states, from +34 up.", "Band gap (r²SCAN+rVV10): none, as the valence and conduction bands overlap, by at least 0.23 eV. The density of states at the Fermi level, averaged over about 0.1 eV, is 0.38 per eV per atom. Its spin polarisation is 82%, in favour of the majority spin. It isn't a half-metal: the minority spin has a gap of 2.69 eV, but the Fermi level lies 0.15 eV above it. But r²SCAN puts europium's filled 4f states too high, which often closes a gap, and makes what is said of the two spins unreliable. The electrons here nearly fill whole bands, so the real crystal may well be a semiconductor."], "on_the_method": {"caveats": ["The density of states at the Fermi level, averaged over about 0.1 eV, is 0.38 per eV per atom. Its spin polarisation is 82%, in favour of the majority spin. It isn't a half-metal: the minority spin has a gap of 2.69 eV, but the Fermi level lies 0.15 eV above it. But r²SCAN puts europium's filled 4f states too high, which often closes a gap, and makes what is said of the two spins unreliable."]}}, "run_times": {"this_calculation": ["r²SCAN+rVV10 single point, 5 runs (spin-polarised): from 4 s (2 atoms, 10×10×10 k-mesh, light settings) to 13 s (4 atoms, 500 k-points, light settings) on 4 vCPUs (Intel Xeon), summing to 38 s.", "r²SCAN+rVV10 single point, 3 runs (8 atoms, spin-polarised): from 9 s to 24 s (both of those: 432 k-points, light settings) on 16 vCPUs (Intel Xeon), summing to 56 s.", "r²SCAN+rVV10 relaxation (2 atoms, 12×12×12 k-mesh, spin-polarised, 4 steps): 24 s on 4 vCPUs (Intel Xeon).", "r²SCAN+rVV10 relaxation, 3 runs (spin-polarised, 4 steps): from 14 s (2 atoms, 16×16×16 k-mesh) to 2.6 min (8 atoms, 1,024 k-points) on 16 vCPUs, summing to 4.3 min.", "r²SCAN+rVV10 single point with band energies, 2 runs (2 atoms, 16×16×16 k-mesh, spin-polarised): 12 s (bands at 5 k-points) and 15 s (bands at 145 k-points) on 4 vCPUs (Intel Xeon).", "Together these used 90 vCPU-minutes."]}}